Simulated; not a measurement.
{"formula": "Ta4GeC2N", "space_group": "P-6m2", "property": "electric field gradients and quadrupole couplings", "method": {"name": "r²SCAN", "program": "dft", "known_error": "In our tests on 74 crystals, 83 quadrupole couplings of various elements lay typically 10% from the measured ones, and within 25% four times in five, though small ones can be far off."}, "notes": ["The gradients are for atoms at rest. Vzz is the tensor's principal value of largest size. A coupling is the size of eQVzz/h, for the isotope's tabulated quadrupole moment Q (Stone, IAEA, INDC(NDS)-0833, 2021). A site's number counts its element's sites in the structure's order.", "Spin–orbit coupling is left out, which can move the gradients at and beside Ta. In our tests it moved some heavy elements' by next to nothing, and Bi's in Bi₂Se₃ by over half."], "caution": "Some of these results are doubtful; see the notes after them.", "structure": {"cell": {"a": 3.182, "c": 11.514}, "sites": [["Ta", "2g", 0, 0, 0.375], ["Ta", "2h", "1/3", "2/3", 0.173], ["Ge", "1a", 0, 0, 0], ["C", "2i", "2/3", "1/3", 0.2732], ["N", "1d", "1/3", "2/3", 0.5]], "relaxed_in": "r²SCAN", "starting_structure": "a calculated one from the Open Quantum Materials Database"}, "values": {"sites": {"Ta1": {"Vzz_1e21_V_per_m2": -4.24, "asymmetry": 0.0, "isotope": "181Ta", "quadrupole_coupling_size_MHz": 325, "highest_NQR_line_MHz": 69.6}, "Ta2": {"Vzz_1e21_V_per_m2": 3.97, "asymmetry": 0.0, "isotope": "181Ta", "quadrupole_coupling_size_MHz": 305, "highest_NQR_line_MHz": 65.3}, "Ge": {"Vzz_1e21_V_per_m2": -12.4, "asymmetry": 0.0, "isotope": "73Ge", "quadrupole_coupling_size_MHz": 58.6, "highest_NQR_line_MHz": 9.77}, "C": {"Vzz_1e21_V_per_m2": 0.3, "asymmetry": 0.0}, "N": {"Vzz_1e21_V_per_m2": -0.27, "asymmetry": 0.0, "Vzz_axis": "along c", "isotope": "14N", "quadrupole_coupling_size_MHz": 0.134, "highest_NQR_line_MHz": 0.101}}}, "ground_state": {"method": "r²SCAN", "program": "dft", "energy_above_hull_meV_per_atom": 96, "magnetic_order": "none"}, "notes_on_the_results": {"notes": ["At N, a coarser mesh of k-points changes the gradient by 7%.", "By Löwdin's projections, N's p orbital along the axis of Vzz holds 1.42 electrons, and the two across it 1.41 each on average. These counts move charge from anions to cations, so they compare only between sites with like neighbours, and to about 0.03 electron. In our tests an imbalance of under 0.2 electron followed the gradient poorly.", "At Ta1, Ta2, Ge and C, a coarser mesh of k-points may change the gradient by up to a quarter, or by 0.04 × 10²¹ V/m² where it is small."]}, "run_times": {"this_property": ["r²SCAN single point with electric field gradients (8 atoms, 4,732 k-points): 15 s on 16 vCPUs (AMD EPYC).", "r²SCAN single point with electric field gradients (8 atoms, 2,400 k-points): 24 s on 4 vCPUs (AMD EPYC).", "r²SCAN single point (8 atoms, 1,280 k-points): 18 s on 4 vCPUs (AMD EPYC).", "Together these used 6.8 vCPU-minutes."]}}